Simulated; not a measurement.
{"formula": "Cs4RhO5", "space_group": "I4", "property": "magnetocrystalline anisotropy and orbital moments", "method": {"name": "r²SCAN with spin–orbit coupling, in the projected form, by second variation", "program": "dft", "known_error": "Our tests hardly cover such a crystal, and so don't give its error. r²SCAN has no unique form for spins that can tilt. On 60 random magnets with small cells, in the DFT code but with older PAW data and coarser k-meshes, the spin–orbit part in its multicollinear form, which we trust less, differed from the projected form's by a median of 21%, and had the other sign for 6. In the projected form, second variation came within 10% of self-consistent runs for 56 of the 58 of those that had both."}, "notes": ["With 4d and 5d ions we have set three insulators against measurements, whose sizes are uncertain by a factor of two or three. For SrRu₂O₆ and NaOsO₃ r²SCAN gave the measured easy axis, but a smaller size, by up to about five times, or fifteen with canting left out. For (NH₄)₂ReF₆, with rubidium standing in for its ammonium, it gave about twice the size that a powder's susceptibility suggests, and the other sign.", "The anisotropy is for 0 K, and includes the dipolar energy. We haven't tested the orbital moments against measurements.", "An element's sites are numbered as they come in the structure.", "The remaining notes are on the crystal's structure and ground state.", "r²SCAN can choose the wrong magnetic order, or give one to a crystal that really has none."], "caution": "Some of these results are doubtful; see the notes after them.", "values": {"anisotropy_constant_MJ_per_m3": -0.039, "anisotropy_energy_meV_per_magnetic_atom": -0.056, "easy_plane_at_right_angles_to": "c", "direction_is_clear_of_the_known_error": null, "orbital_moments_μB": {"spins along c": {"Rh": -0.001, "O1": -0.003, "O2": 0.01}, "spins along a": {"Rh": -0.008, "O1": 0.02, "O2": 0.006}}}, "structure": {"cell": {"a": 8.834, "c": 5.884}, "sites": [["Cs", "8c", 0.105, 0.2986, 0], ["Rh", "2a", 0, 0, 0.4517], ["O", "2a", 0, 0, 0.1401], ["O", "8c", 0.0686, 0.2027, 0.5027]], "relaxed_in": "r²SCAN", "starting_structure": "a calculated one from the Alexandria database"}, "ground_state": {"method": "r²SCAN", "program": "dft", "energy_above_hull_meV_per_atom": 26, "magnetic_order": "antiferromagnetic"}, "notes_on_the_results": {"notes": ["In the calculated order, spins are parallel out to 5.88 Å, and opposed in all of the Rh–Rh pairs at 6.90 Å and in none at 8.83 Å. The real crystal's pattern can be another.", "These values may be far off, even in sign, since it is an insulator whose Rh has 3 of one spin's d orbitals, and none of the other's, over 80% full, but doesn't lie in an octahedron of anions.", "Spin–orbit coupling is added to the collinear state by second variation. In r²SCAN the spin moments within atomic spheres are Rh ±1.11, O1 ±0.21, O2 ±0.28 μB. Without spin–orbit coupling, and on a rough k-mesh, the gap is about 1.2 eV.", "The spins come out lying in the plane at right angles to c. Along c they cost 0.056 meV per magnetic atom more, so K = −0.0393 MJ/m³, to within about 0.0005 from the k-points and their smearing. In our tests on insulators semilocal functionals have missed by as much as this K, so which direction is easiest is in some doubt.", "In meV per magnetic atom, the energy along a less that along c is made of −0.052 from spin–orbit coupling in second variation and −0.004 from the dipolar fields between the atoms (without a sample's shape). Half the change in each element's spin–orbit energy is Cs −0.096, Rh −0.064, O +0.092. That splits what two elements cause together equally between them, and would add up to the first part if second order were exact.", "Orbital moments are means over a site's atoms, projected on orthogonalised (Löwdin) atomic orbitals, in second variation, and positive where parallel to the atom's spin.", "The dipolar part is summed over the spin density of the run without spin–orbit coupling. It leaves out each atom's field on itself, taking an atom to be all the points that lie nearest to it.", "In its projected form, r²SCAN sees the spin density only along the direction that is being tested, so a tilt of the spins away from that direction has no exchange field.", "The finest k-mesh has 288 points, with a smearing of 0.05 eV. The directions are compared by their free energies at that smearing. The PAW data and the cutoff, of 594 eV, are the defaults of the DFT code.", "The remaining notes are on the crystal's structure and ground state.", "Without a U, the gap in r²SCAN of a compound with moments on an open d shell can be several times too narrow.", "The ground state leaves out spin–orbit coupling, which is strong on Rh, and can change or remove the moments, and with them the order and any gap."]}, "run_times": {"this_property": ["r²SCAN single point (20 atoms, 36 k-points, spin-polarised): 85 s on 4 vCPUs (Intel Xeon).", "NumPy and SciPy, dipolar sum over the spin density: 32 s on 4 vCPUs (Intel Xeon).", "r²SCAN single point with force-theorem magnetic anisotropy, continued from the converged state (20 atoms, 36 k-points, 288-point k-mesh for the non-self-consistent bands, spin-polarised): 14 min on 4 vCPUs (Intel Xeon).", "Together these used 64 vCPU-minutes."]}}